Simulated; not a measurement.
{"formula": "SrZrO3", "space_group": "I4/mcm", "property": "electric field gradients and quadrupole couplings", "method": {"name": "r²SCAN", "program": "dft", "known_error": "In our tests on 74 crystals, 83 quadrupole couplings of various elements lay typically 10% from the measured ones, and within 25% four times in five, though small ones can be far off."}, "notes": ["The gradients are for atoms at rest. Vzz is the tensor's principal value of largest size. A coupling is the size of eQVzz/h, for the isotope's tabulated quadrupole moment Q (Stone, IAEA, INDC(NDS)-0833, 2021). A site's number counts its element's sites in the structure's order.", "The remaining notes are on the crystal's structure and ground state.", "A real form can lie above another if it is made at high pressure or temperature. DFT can also misrank two forms, as r²SCAN puts rutile above anatase, and hcp Co above bcc.", "The gap in r²SCAN is typically 20 to 30% too narrow, by our tests."], "structure": {"cell": {"a": 5.771, "c": 8.358}, "sites": [["Sr", "4b", 0, 0.5, 0.25], ["Zr", "4c", 0, 0, 0], ["O", "4a", 0, 0, 0.25], ["O", "8h", 0.192, 0.692, 0]], "relaxed_in": "r²SCAN", "starting_structure": "a calculated one from the Materials Project"}, "values": {"sites": {"Sr": {"Vzz_1e21_V_per_m2": -7.37, "asymmetry": 0.0, "isotope": "87Sr", "quadrupole_coupling_size_MHz": 54.4, "highest_NQR_line_MHz": 9.06}, "Zr": {"Vzz_1e21_V_per_m2": -0.099, "asymmetry": 0.0, "isotope": "91Zr", "quadrupole_coupling_size_MHz": 0.42, "highest_NQR_line_MHz": 0.126}, "O1": {"Vzz_1e21_V_per_m2": -1.93, "asymmetry": 0.0, "Vzz_axis": "along c (towards a neighbouring Zr)", "isotope": "17O", "quadrupole_coupling_size_MHz": 1.19, "highest_NQR_line_MHz": 0.358}, "O2": {"Vzz_1e21_V_per_m2": 1.11, "asymmetry": 0.69, "Vzz_axis": "along c", "isotope": "17O", "quadrupole_coupling_size_MHz": 0.686, "highest_NQR_line_MHz": 0.191}}}, "measured": ["Measured on SrZrO3 (Pnma): field gradient asymmetry 0.62 (for Sr, by nuclear magnetic resonance).", "Measured on SrZrO3 (Pnma): quadrupole coupling 31.2 MHz (for Sr, for ⁸⁷Sr, by nuclear magnetic resonance)."], "ground_state": {"method": "r²SCAN", "program": "dft", "energy_above_hull_meV_per_atom": 10, "magnetic_order": "none"}, "notes_on_the_results": {"notes": ["By Löwdin's projections, O1's p orbital along the axis of Vzz holds 1.66 electrons, and the two across it 1.67 each on average; O2's p orbital along the axis of Vzz holds 1.67 electrons, and the two across it 1.67 each on average. These counts move charge from anions to cations, so they compare only between sites with like neighbours, and to about 0.03 electron. So small an imbalance says little about the gradient.", "The remaining notes are on the crystal's structure and ground state.", "The crystal lies 10 meV per atom above another structure of this formula, a measured one (COD 1528398) in space group Pnma."]}, "run_times": {"this_property": ["r²SCAN single point with electric field gradients (10 atoms, 7×7×7 k-mesh): 3 s on 4 vCPUs (AMD EPYC).", "r²SCAN single point (10 atoms, 7×7×7 k-mesh): 11 s on 4 vCPUs (AMD EPYC).", "Together these used 56 vCPU-seconds."]}}